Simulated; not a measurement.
{"formula": "In3AlO6", "space_group": "R-3", "property": "Bader charges", "method": {"name": "r²SCAN, with Bader's analysis of the density", "program": "our DFT code", "known_error": "In our tests on over 100 crystals, our DFT code's and VASP's mean charges of an element differed by 0.01 e in the median, and by about 0.3 e at most, in perchlorates, where our DFT code's match a calculation with all the electrons."}, "notes": ["A Bader charge is not an oxidation state: in a salt it's usually smaller, and in an alloy it also counts how the atoms share the space.", "Our own script averages the atoms' charges, and gives any maximum of the density on a bond between two like atoms of a non-metal or metalloid to those atoms.", "The remaining notes are on the crystal's structure and ground state.", "The gap of an oxide of Zn, Cd, In or tetravalent Sn in r²SCAN is often half the real one."], "structure": {"cell": {"a": 8.849, "c": 10.463}, "sites": [["In", "18f", 0.0422, 0.2669, 0.2066], ["Al", "3a", 0, 0, 0], ["Al", "3b", 0, 0, 0.5], ["O", "18f", 0.0247, 0.1979, 0.4031], ["O", "18f", 0.0266, 0.1829, 0.8878]], "relaxed_in": "r²SCAN", "starting_structure": "a calculated one from the Alexandria database"}, "values": {"mean_charges_e": {"In": 1.96, "Al": 2.59, "O": -1.41}, "mean_basin_volumes_Å3": {"In": 12.1, "Al": 3.3, "O": 13.1}}, "ground_state": {"method": "r²SCAN", "program": "our DFT code", "energy_above_hull_meV_per_atom": 25, "magnetic_order": "none"}, "run_times": {"this_property": ["Our DFT code, r²SCAN single point with Bader charges (20 atoms, 196 k-points): 11 s on 16 vCPUs (Intel Xeon)."]}}